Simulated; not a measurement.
{"formula": "LaPt", "space_group": "Cmcm", "property": "core-level binding energy in X-ray photoemission", "of": {"line": "La 3d5/2"}, "method": {"name": "HSE06 without the valence electrons' spin–orbit coupling, with a core electron lifted to the Fermi level on one atom in a supercell of 48 atoms, and the valence electrons relaxed (ΔSCF)", "program": "dft", "known_error": "In our tests without moments, this calculation in HSE06 put 15 measured lines of elements past Ti too low by 0.4 to 2.8 eV, so only differences between one element's crystals should be set against measurements."}, "notes": ["A real line of La is often split, since a hole can change the filling of the f shell or couple to it, and this gives only one energy for it.", "The energies are the calculation's own, with no measured line to set their scale. In the supercell, the DFT code's search for a lower state of the electrons was off. Satellites, vibrations and surfaces are left out."], "values": {"binding_energy_from_the_fermi_level_eV": 826.74, "counted_from": "the Fermi level"}, "structure": {"cell": {"a": 3.987, "b": 11.176, "c": 4.541}, "sites": [["La", "4c", 0, 0.1352, 0.25], ["Pt", "4c", 0, 0.4081, 0.25]], "relaxed_in": "r²SCAN", "starting_structure": "a calculated one from the Materials Project"}, "ground_state": {"method": "r²SCAN", "program": "dft", "energy_above_hull_meV_per_atom": 0, "magnetic_order": "none"}, "repeats": [{"of": "a core-hole calculation", "report": ["It gave no result. It was stopped before it finished."]}], "run_times": {"this_property": ["HSE06 single point (4 atoms, 324 k-points): 82 s on 16 vCPUs (AMD EPYC).", "HSE06 ΔSCF core-level binding energy from a ground state and a spin-polarised core-hole run (48 atoms, 3×3×3 k-mesh): 2.0 h on 32 vCPUs (Intel Xeon).", "r²SCAN single point (4 atoms, 324 k-points): 6 s on 4 vCPUs (AMD EPYC).", "r²SCAN ΔSCF core-level binding energy from a ground state and a spin-polarised core-hole run, with its SCF unconverged (48 atoms, 3×3×3 k-mesh): 14 min on 16 vCPUs (AMD EPYC).", "Together these used 66 vCPU-hours."]}}